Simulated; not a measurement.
{"formula": "Fe4AlGe", "space_group": "Pmc2_1", "property": "relaxed structure and formation energy", "method": {"name": "r²SCAN", "program": "dft", "known_error": "On magnetic metals in our tests, it missed measured formation enthalpies by 0.08 eV per atom and volumes by 2% on average. Its competing phases and elements may have used one too. Put on one zero, their energies agreed within 0.13 meV per atom in nine of ten, but about one magnetic run in fifty ended in another state."}, "notes": ["A learned potential took the relaxation's first steps, and DFT finished it. No distortion of lower symmetry was looked for, except any that an order of spins or orbitals brings, so the crystal may be unstable against one.", "The hull is built from a list of measured and predicted phases of these elements, in the same method. Most of those were relaxed by a learned potential and then loosely by DFT, which in a few left the potential's cell as it was.", "In our tests the cohesive energies of 22 transition metals missed by 0.4 eV per atom on average, and a compound carries its elements' errors in proportion.", "The states at the Fermi level are averaged over about 0.1 eV.", "A label such as Fe1 counts that element's sites, in the structure's order.", "The formation energy is relative to ferromagnetic bcc Fe, fcc Al and diamond Ge.", "Our list of phases has no other structure of this formula, so none was compared.", "r²SCAN puts the magnetic metals Cr, Fe and Co too low in energy beside many of their compounds, so one that has been made can seem unstable, most of all where that element is among its competing phases. In our tests, the formation energies of CoSb, Co₂P, Zr₂Co, HfCo₂, FeGe, FeSi and Cr₃Si lay about 0.1 to 0.2 eV per atom above measured ones, but those of Pt's alloys with Cr or Fe (CrPt₃, FePt, FePt₃ and Fe₃Pt) lay about as far below.", "r²SCAN can give a metal moments that are too large, or that the real one lacks, and can choose the wrong order."], "structure": {"cell": {"a": 4.053, "b": 7.29, "c": 5.039}, "sites": [["Fe", "2a", 0, 0.0151, 0], ["Fe", "2a", 0, 0.341, 0.1414], ["Fe", "2b", 0.5, 0.1519, 0.7954], ["Fe", "2b", 0.5, 0.4815, 0.9372], ["Al", "2a", 0, 0.3265, 0.6511], ["Ge", "2b", 0.5, 0.1825, 0.2925]], "relaxed_in": "r²SCAN", "before_relaxation": {"source": "a guess, made by putting other elements into another crystal's structure, and relaxing or resizing it with learned potentials", "space_group": "Pmc2_1", "cell": {"a": 3.883, "b": 7.479, "c": 5.11}, "sites": [["Fe", "2a", 0, 0.0134, 0], ["Fe", "2a", 0, 0.3422, 0.1005], ["Fe", "2b", 0.5, 0.1569, 0.7822], ["Fe", "2b", 0.5, 0.4899, 0.8806], ["Al", "2a", 0, 0.3294, 0.6118], ["Ge", "2b", 0.5, 0.1748, 0.279]]}}, "values": {"formation_energy_eV_per_atom": -0.098, "energy_above_hull_meV_per_atom": 49, "cohesive_energy_eV_per_atom": 4.45, "band_gap_eV": 0.0, "states_at_fermi_level_per_eV_per_atom": 0.43, "unenhanced_sommerfeld_coefficient_mJ_per_K2_per_mol_of_atoms": 1.02, "density_g_per_cm3": 7.2, "volume_Å3_per_atom": 12.41, "magnetic_order": "ferromagnetic", "kind_of_order_is_decided_in_this_method": true, "net_moment_μB_per_formula_unit": 9.75, "dimensions_of_bonding": 3, "is_polar": true, "nearest_neighbours_Å": {"Fe–Al": 2.42, "Fe–Ge": 2.44, "Fe–Fe": 2.48}, "neighbours": {"Fe1": "7 Fe (3 at 2.48, 2 at 2.53 and 2 at 2.79 Å), 2 Al at 2.60 and 2.87 Å and 4 Ge (2 at 2.70 and 2 at 2.79 Å)", "Fe2": "3 Al (1 at 2.42, 1 at 2.47 and 1 at 2.57 Å), 2 Ge at 2.45 Å and 5 Fe (1 at 2.48, 2 at 2.49 and 2 at 2.83 Å)", "Fe3": "3 Ge (1 at 2.44, 1 at 2.51 and 1 at 2.54 Å), 5 Fe (2 at 2.48, 1 at 2.51 and 2 at 2.79 Å) and 2 Al at 2.50 Å", "Fe4": "7 Fe at 2.49 to 2.83 Å, 2 Ge at 2.56 and 2.82 Å and 4 Al (2 at 2.69 and 2 at 2.73 Å)", "Al": "11 Fe at 2.42 to 2.87 Å and 2 Ge at 2.91 Å", "Ge": "11 Fe at 2.44 to 2.82 Å and 2 Al at 2.91 Å"}, "shortest_distances_of_other_pairs_Å": {"Al–Al": 3.57, "Ge–Ge": 3.66}, "lowest_mixture_of_other_formulas": [{"formula": "Fe2Al", "space_group": "P-3m1", "share_of_atoms": 0.5, "formation_energy_eV_per_atom": -0.227, "structure_is_from": "Alexandria"}, {"formula": "Fe3Ge", "space_group": "Pm-3m", "share_of_atoms": 0.444, "formation_energy_eV_per_atom": -0.075, "structure_is_from": "the Materials Project"}, {"formula": "Ge", "share_of_atoms": 0.056}], "energy_above_that_mixture_meV_per_atom": 49}, "run_times": {"relaxation_and_ground_state": ["The learned potential PET-OMat, first guess at the structure, which DFT may not use (12 atoms): 9 s on 4 vCPUs (AMD EPYC).", "r²SCAN single point, 2 runs (12 atoms): 20 s (72 k-points, spin-polarised) and 21 s (320 k-points, light settings) on 4 vCPUs (AMD EPYC).", "r²SCAN single point, 48 runs (spin-polarised): from 12 s (12 atoms, 320 k-points, light settings) to 39 s (24 atoms, 324 k-points) on 16 vCPUs (AMD EPYC), summing to 19 min.", "r²SCAN relaxation, 5 runs (spin-polarised): from 45 s (24 atoms, 144 k-points, 2 steps) to 1.8 min (24 atoms, 144 k-points, 10 steps) on 16 vCPUs (AMD EPYC), summing to 5.5 min.", "r²SCAN single point (12 atoms, 320 k-points, spin-polarised, light settings): 65 s on 16 vCPUs (AMD EPYC).", "r²SCAN single point with band energies (12 atoms, 630 k-points, bands at 264 k-points, spin-polarised): 68 s on 16 vCPUs (AMD EPYC).", "Together these used 7.2 vCPU-hours."]}}